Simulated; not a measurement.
{"title": "Rh dissolved in AuAl₂", "series": ["Guests in AuAl₂, on the Al site", "Guests in AuAl₂, on the Au site", "Rh in intermetallic compounds, on a host atom's site"], "method": "Plane-wave PAW DFT in our DFT code, in a neutral periodic cell of the ideal crystal, of fixed size, at 0 K, with no zero-point energy or spin–orbit coupling. The learned potential PET-MAD-S 1.6 proposed starting structures, and gives none of the values. r²SCAN relaxed them with quicker settings: a 2×2×2 k-mesh, a smearing of 0.2 eV, coarser grids, larger cores for a host's late metals, and plane waves that fade out around 390 eV. r²SCAN's energies are single points at those structures, on a 6×6×6 mesh (interpolated from a coarser one) with that cutoff at 450 eV and a search for lower electronic and magnetic states, and are extrapolated from a smearing of 0.1 eV to none. PBEsol, RPBE and optB86b-vdW gave single points on the coarse mesh, with spin only where r²SCAN has moments and with those structures stretched to each one's own lattice, and take r²SCAN's correction for the mesh.", "definitions": "A solution energy is that of putting one guest atom in the crystal, and is positive where that costs energy. The guest comes from face-centred cubic Rh. A removed host atom goes to a reservoir at either of two limits. Each is where the host meets that pure element (face-centred cubic Au; face-centred cubic Al) or, if that comes first, where the other element's vacancies cost nothing. Each method has its own limits, which are named as in r²SCAN. These are outer bounds, which ignore antisites, the host's other compounds and any that the guest would form. A relaxation volume is by how much the defect would swell a free crystal, from the cell's pressure. The strain energy is roughly what that swelling would take off the solution energy, and hasn't been taken off. A route's highest saddle includes the making of any vacancy, and so is its activation energy in equilibrium, along its easiest direction. Routes and sites that aren't listed aren't compared, and may be lower.", "known_errors": "These solution energies haven't been checked against measurements. In compounds, activation energies were on average 51% off the measured ones, and 9 of 10 were too high. That misses our mark for the values. In tests, a final mesh 1.6 times as dense moved 9 solution energies by 0.03 eV on average (0.9% of their size, and 0.06 eV at most). Cells of twice the size moved 15 solution energies by 0.05 eV on average (1.4% of their size, and 0.19 eV at most). VASP in our DFT code's place moved 9 solution energies by 0.01 eV on average (0.3% of their size, and 0.03 eV at most).", "doubts": ["Some of these results are doubtful; see the notes after them."], "host": {"name": "AuAl₂", "structure": "fluorite", "space_group": "Fm-3m (225)", "r²SCAN lattice constants, Å": [6.012, 6.012, 6.012], "r²SCAN bulk modulus, GPa": 118, "supercell": "96 sites, at least 12.02 Å from their images", "formation energy, eV per atom": {"r²SCAN": -0.48, "PBEsol": -0.45, "RPBE": -0.42, "optB86b-vdW": -0.44}, "r²SCAN mean Bader charges, e": {"Au": -3.81, "Al": 1.9}, "r²SCAN chemical potentials, in eV from the pure elements'": {"Au-rich": {"Au": 0.0, "Al": -0.73}, "Al-rich": {"Au": -1.45, "Al": 0.0}}}, "sites": {"on the Au site": {"solution energy, eV": {"against pure Au": {"r²SCAN": -0.85, "PBEsol": -0.79, "RPBE": -1.03, "optB86b-vdW": -0.94}, "Au-rich": {"r²SCAN": -0.85, "PBEsol": -0.79, "RPBE": -1.03, "optB86b-vdW": -0.94}, "Al-rich": {"r²SCAN": -2.3, "PBEsol": -2.14, "RPBE": -2.29, "optB86b-vdW": -2.26}}, "agreement": "r²SCAN, PBEsol, RPBE and optB86b-vdW put its value against pure Au from -1.03 to -0.79 eV, a spread of 28% of r²SCAN's value.", "in r²SCAN": {"guest's nearest atoms' distances, Å": {"Al": [2.51, 2.51, 2.51, 2.51, 2.51, 2.51, 2.51, 2.51]}, "guest's Bader charge, e": -4.42, "guest's Bader volume, Å³": 38.7, "guest's moment, μB": 0.0, "relaxation volume, Å³": -3.4, "those distances in the perfect crystal, Å": {"Al": [2.6, 2.6, 2.6, 2.6, 2.6, 2.6, 2.6, 2.6]}, "guest's distance from the site, Å": 0.0, "largest move of a host atom, Å": 0.09, "strain energy of the fixed cell, eV": 0.0, "atoms around the guest (x y z from it, Å)": "Al 1.45 -1.45 -1.45; Al -1.45 -1.45 -1.45; Al 1.45 -1.45 1.45; Al -1.45 -1.45 1.45; Al -1.45 1.45 -1.45; Al 1.45 1.45 -1.45; Al 1.45 1.45 1.45; Al -1.45 1.45 1.45"}}, "on the Al site": {"solution energy, eV": {"against pure Al": {"r²SCAN": 1.15, "PBEsol": 1.13, "RPBE": 0.88, "optB86b-vdW": 1.06}, "Au-rich": {"r²SCAN": 0.42, "PBEsol": 0.45, "RPBE": 0.25, "optB86b-vdW": 0.4}, "Al-rich": {"r²SCAN": 1.15, "PBEsol": 1.13, "RPBE": 0.88, "optB86b-vdW": 1.06}}, "agreement": "r²SCAN, PBEsol, RPBE and optB86b-vdW put its value against pure Al from 0.88 to 1.15 eV, a spread of 23% of r²SCAN's value.", "in r²SCAN": {"guest's nearest atoms' distances, Å": {"Au": [2.69, 2.69, 2.69, 2.69], "Al": [2.93, 2.93, 2.93, 2.93, 2.93, 2.93]}, "guest's Bader charge, e": -0.42, "guest's Bader volume, Å³": 21.0, "guest's moment, μB": 0.0, "relaxation volume, Å³": -0.5, "those distances in the perfect crystal, Å": {"Au": [2.6, 2.6, 2.6, 2.6], "Al": [3.01, 3.01, 3.01, 3.01, 3.01, 3.01]}, "guest's distance from the site, Å": 0.0, "largest move of a host atom, Å": 0.09, "strain energy of the fixed cell, eV": 0.0, "atoms around the guest (x y z from it, Å)": "Au 1.55 1.55 1.55; Au -1.55 -1.55 1.55; Au -1.55 1.56 -1.55; Au 1.56 -1.55 -1.55; Al -2.93 0.00 0.00; Al 0.00 0.00 -2.93; Al 0.00 -2.93 0.00; Al 0.00 2.93 0.00; Al 2.93 0.00 0.00; Al 0.00 0.00 2.93"}}}, "compared": {"Au-rich": {"lowest of these sites": {"r²SCAN": "Au site", "PBEsol": "Au site", "RPBE": "Au site", "optB86b-vdW": "Au site"}, "each route's highest saddle over the guest on its lowest site, eV": {"by Al vacancies": {"r²SCAN": 3.25, "PBEsol": 3.29, "RPBE": 2.79, "optB86b-vdW": 3.16}}}, "Al-rich": {"lowest of these sites": {"r²SCAN": "Au site", "PBEsol": "Au site", "RPBE": "Au site", "optB86b-vdW": "Au site"}, "each route's highest saddle over the guest on its lowest site, eV": {"by Al vacancies": {"r²SCAN": 6.16, "PBEsol": 6.01, "RPBE": 5.3, "optB86b-vdW": 5.8}}}}, "notes_on_the_results": {"doubts": ["The route by Al vacancies has doubts, which its own record lists."]}, "run_times": ["r²SCAN relaxation of the perfect supercell, in our DFT code (96 atoms): 43 s on 16 vCPUs (AMD EPYC).", "r²SCAN single points at the full cutoff, on the fine mesh with a search for lower electronic states, and on the coarse mesh, in our DFT code, 3 runs (96 atoms): 23 to 30 s each on one H100.", "single points in PBEsol, RPBE, optB86b-vdW, in our DFT code, 3 runs (96 atoms): 11 to 15 s each on one H100.", "relaxations of a reference crystal or molecule in each functional, in our DFT code, 8 runs (1 to 3 atoms): 5 to 14 s each on 8 vCPUs (AMD EPYC, Intel Xeon).", "a search for single sites' forms with the learned potential PET-MAD-S 1.6, which only proposes structures, 2 runs (96 atoms): 68 to 105 s each on 4 vCPUs (AMD EPYC).", "r²SCAN relaxations of one site, in our DFT code, 2 runs (96 atoms): 101 to 124 s each on 8 vCPUs (AMD EPYC 9755)."]}